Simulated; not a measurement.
{"formula": "Ra2SrSe3", "space_group": "P-3m1", "property": "point defect", "of": {"defect": "interstitial Sr"}, "method": {"name": "r²SCAN+rVV10 supercell at one k-point, searched from several starting structures in PBEsol, corrected for its size, and set against HSE06's band edges", "program": "VASP 6.6.1, with our DFT code for the band edges and the permittivity, and pydefect 0.10.1 for the correction", "known_error": "This sort of defect wasn't checked systematically, but donors' levels deeper than 0.1 eV were 0.4 eV from measured ones on average, and anion vacancies' 0.6 eV; formation energies were 0.5 eV off for Schottky and Frenkel pairs, nearly all in halides, and a like calculation of neutral oxygen vacancies was 0.8 eV off."}, "notes": ["Charges from +2 to −2 were calculated, in a supercell of 54 atoms whose images lie 14.0 Å apart. There, at one mean-value k-point, away from Γ, VASP relaxed eleven defect structures with PBEsol, and then, with r²SCAN+rVV10, the best at each charge that the defect held. A relaxation stops, often at its first step in the second functional, once it is predicted to gain under 4 meV more in the first or 8 meV in the second, and that gain is counted. One that runs out of steps may have up to 50 meV left. The size correction (after Kumagai and Oba) uses a static permittivity of 11.4 to 11.6 by axis.", "The remaining notes are on the crystal's structure and ground state.", "Nearly all the compounds of Ra from which the hull is built are copies of like elements' compounds, so a missing competing phase is likelier than usual.", "The gap in r²SCAN+rVV10 is typically 20 to 30% too narrow, by our tests.", "With spin–orbit coupling a gap in r²SCAN+rVV10 is usually too narrow, so it needn't be nearer the real one than the gap without."], "caution": "Some of these results are doubtful; see the notes after them.", "values": {"host_band_gap_eV": 2.96, "stable_charges": [2, 1, 0], "transition_levels": [{"charges": "+2/+1", "above_valence_band_eV": 2.7, "below_conduction_band_eV": 0.26}, {"charges": "+1/0", "above_valence_band_eV": 2.92, "below_conduction_band_eV": 0.04, "kind": "probably a shallow donor"}], "formation_energy_with_fermi_level_at_valence_band_top_eV": {"+2": -2.26, "+1": 0.44, "0": 3.36}, "formation_energy_with_fermi_level_in_mid_gap_eV": 0.7, "growth_for_these_energies": {"favours_the_defect": "most", "chemical_potentials_from_elements_at_0_K_eV": {"Sr": -0.27}, "in_equilibrium_with": ["the phases into which the crystal would decompose, in its place", "elemental Ra", "solid RaSe (structure by analogy)", "solid SrSe from the Materials Project"]}, "opposite_growth": {"chemical_potentials_from_elements_at_0_K_eV": {"Sr": -4.59}, "in_equilibrium_with": ["the phases into which the crystal would decompose, in its place", "solid RaSe (structure by analogy)", "solid SrSe from the Materials Project", "solid RaSe₃ (structure by analogy)"], "adds_to_formation_energy_eV": 4.32}, "unpaired_electrons": {"+2": 0, "+1": 1, "0": null}}, "structure": {"cell": {"a": 4.67, "c": 11.512}, "sites": [["Ra", "2d", "1/3", "2/3", 0.3243], ["Sr", "1a", 0, 0, 0], ["Se", "1b", 0, 0, 0.5], ["Se", "2d", "1/3", "2/3", 0.8514]], "relaxed_in": "r²SCAN+rVV10", "starting_structure": "a guess, made by putting other elements into another crystal's structure, with its cell estimated from like compounds, by learned potentials and a fit to DFT's volumes"}, "ground_state": {"method": "r²SCAN+rVV10", "program": "our DFT code", "energy_above_hull_meV_per_atom": 22, "magnetic_order": "none"}, "notes_on_the_results": {"notes": ["Aligned by the mean electrostatic potential, HSE06's valence-band top lies 0.33 eV below r²SCAN+rVV10's, and its conduction-band bottom 0.17 eV above r²SCAN+rVV10's, whose gap is 2.46 eV with the supercell's settings. These values leave out spin–orbit coupling, which narrows the ground state's gap by 0.14 eV. Unless it is said below, a deep level stays put while those edges move, so its depth changes by that edge's shift.", "At a charge of +1 and 0 the electron has a wide orbital made of the band's own states, so that electron's energy is counted from the conduction-band bottom, and moves with it from r²SCAN to HSE06.", "At a charge of +2, it has 4 Se at 2.79 to 2.85 Å, 1 Ra at 3.27 Å and 3 Sr at 3.32 Å. At a charge of +1, with one unpaired electron and 36% of the atoms' spin on one Sr and five Ra, it has 4 Se at 2.86 to 2.95 Å and 4 Ra at 3.33 to 3.41 Å. At a charge of 0, it has 4 Se at 2.86 to 2.95 Å and 4 Ra at 3.31 to 3.40 Å.", "These energies put the crystal 22 meV per atom above its competing phases of other formulas, which is within the functional's error, so it is taken as level with them, which narrows the chemical potentials' range or fixes them. From its element at 0 K, whatever else that would form, it costs 0.27 eV less.", "The following capture's numbers are only for information, and aren't settled, since a carrier has a wide orbital, which so small a cell confines. At a charge of +1 the defect can capture a hole from the valence-band top, which frees 2.70 eV. The atoms then rearrange, by 47.4 amu^½ Å in mass-weighted distance, and give 0.19 eV to phonons, so the emission peaks at 2.51 eV. Of that relaxation, 0.12 eV is the correction for the cell's size, mostly for the ions' polarisation beyond it. The motion and its forces are only those within the cell. An atom moves by 1.5 Å or more, so that distance is too long if a like site lies nearer. They relax too little within the cell for the phonons' energy to be told from noise, but by a classical estimate the band is 0.23 eV wide at half its height at 300 K. As it came, that energy is 7 meV, for a Huang–Rhys factor of 25.7, which is only for information. The two states' parabolas cross 8.5 eV up, which is the classical barrier to capture without light. Any error in HSE06's gap passes into these energies.", "The spin isn't settled, since with two unpaired electrons the charge of 0 lies only about 0.04 eV higher than with none.", "With the Fermi level at the valence-band top, the formation energy is 6.54 eV at a charge of −1 and 9.97 eV at −2. By these runs those charges are never stable, and in a larger cell the defect may not keep them.", "With the Fermi level less than 1.13 eV above the valence-band top its energy is below zero, so it would form until it had pushed the Fermi level back.", "The level (+1/0) is probably shallow, since nearly all of its depth is the correction for the cell's size. The charge +1 is stable by only 0.11 eV, which is within this method's error, so it may not be stable at all. Each charge's spin was chosen at a k-point that splits degenerate levels, and in PBEsol unless another came close there, so a higher one may be the true one. Only its likeliest places were calculated, so a lower one may have been missed. Only the nearest neighbours are listed, so longer bonds may be left out. HSE06 often makes so wide a gap too narrow, by a few tenths of an eV or, in the widest, by over 2 eV, so levels may lie further from one edge or both than is given, and one just inside the true gap may be missed. The edges' error also passes into the formation energies of charged states, and of those with a shallow or localised carrier."]}, "run_times": {"this_property": ["Our DFT code, r²SCAN single point, 2 runs (6 atoms): 9 s (50 k-points) and 15 s (243 k-points) on 4 vCPUs (Intel Xeon).", "Our DFT code, r²SCAN single point with band energies, 3 runs (6 atoms): from 8 s (72 k-points, bands at 4 k-points) to 17 s (50 k-points, bands at 52 k-points) on 4 vCPUs (Intel Xeon), summing to 38 s.", "Our DFT code, HSE06 single point with band energies (6 atoms, 50 k-points, bands at 1 k-point): 1.7 min on 16 vCPUs (Intel Xeon).", "Our DFT code, r²SCAN DFPT Γ-point phonons, permittivity and Born charges with their ground state (6 atoms, 72 k-points, 72-point k-mesh for the field's response in a reduced basis, 400-point k-mesh for the sum of the electric susceptibility): 3.1 min on 16 vCPUs (Intel Xeon).", "pydefect, finite-size charge corrections, 14 runs: 2 to 3 s each on 4 vCPUs (AMD EPYC), summing to 41 s.", "Its runs, timed or not, include those on the perfect crystal, and any on an element, but not those behind its hull of competing phases."]}}